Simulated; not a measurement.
{"formula": "Pt2ZrGa", "space_group": "P6_3/mmc", "property": "electric field gradients and quadrupole couplings", "method": {"name": "r²SCAN", "program": "dft", "known_error": "These runs use's own PAW data, which differ from the ground state's."}, "notes": ["The gradients are for atoms at rest. Vzz is the tensor's principal value of largest size. A coupling is the size of eQVzz/h, for the isotope's tabulated quadrupole moment Q (Stone, IAEA, INDC(NDS)-0833, 2021).", "Spin–orbit coupling is left out, which can move the gradients at and beside Pt. In our tests it moved some heavy elements' by next to nothing, and Bi's in Bi₂Se₃ by over half.", "We haven't compared a gradient at Pt with measurement, so the known error doesn't cover it."], "caution": "Some of these results are doubtful; see the notes after them.", "structure": {"cell": {"a": 4.29, "c": 8.645}, "sites": [["Pt", "4f", "1/3", "2/3", 0.5878], ["Zr", "2c", "1/3", "2/3", 0.25], ["Ga", "2a", 0, 0, 0]], "relaxed_in": "r²SCAN", "starting_structure": "a guess, made by putting other elements into a known structure and scaling its cell"}, "values": {"sites": {"Pt": {"Vzz_1e21_V_per_m2": -13.2, "asymmetry": 0.0, "Vzz_axis": "along c (towards a neighbouring Pt)"}, "Zr": {"Vzz_1e21_V_per_m2": -7.43, "asymmetry": 0.0, "isotope": "91Zr", "quadrupole_coupling_size_MHz": 31.6, "highest_NQR_line_MHz": 9.49}, "Ga": {"Vzz_1e21_V_per_m2": 10.9, "asymmetry": 0.0, "isotope": "69Ga", "quadrupole_coupling_size_MHz": 45.2, "highest_NQR_line_MHz": 22.6}}}, "ground_state": {"method": "r²SCAN", "program": "dft", "energy_above_hull_meV_per_atom": 0, "magnetic_order": "none"}, "notes_on_the_results": {"notes": ["By Löwdin's projections in the DFT code, Pt's d orbitals hold 8.94 electrons, and dxy + dx²−y² − (dxz + dyz)/2 − dz² is −0.04, with z along the axis of Vzz. These counts move charge from anions to cations, so they compare only between sites with like neighbours, and to about 0.03 electron. A positive imbalance makes Vzz more positive, but uneven p orbitals, which aren't counted, often outweigh it.", "The gradient at Pt is what is left of large parts that cancel.", "At Zr and Ga, a coarser mesh of k-points may change the gradient by up to a quarter, or by 0.04 × 10²¹ V/m² where it is small.", "The remaining notes are on the crystal's structure and ground state.", "Learned potentials relaxed some other structures of this formula and put them higher, and DFT didn't calculate them, so one may still be lower."]}, "run_times": {"this_property": ["r²SCAN single point with electric field gradients (8 atoms, 3,610 k-points): 94 s on 4 vCPUs (Intel Xeon).", "r²SCAN single point with electric field gradients on a coarser k-mesh as a check (8 atoms, 1,800 k-points): 57 s on 4 vCPUs (Intel Xeon).", "r²SCAN single point (8 atoms, 864 k-points): 29 s on 4 vCPUs (Intel Xeon).", "Together these used 12 vCPU-minutes."]}}